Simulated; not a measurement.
{"formula": "C12H11NO7", "space_group": "P-1", "property": "effective masses", "method": {"name": "r²SCAN+rVV10 without spin–orbit coupling or phonons, as the bare bands' conductivity masses, averaged over each edge's carriers at 300 K", "program": "The DFT code and BoltzTraP2 26.3.1"}, "notes": ["A carrier's mass is the harmonic mean over directions.", "The distance to the next band is the least at one k-point, among the states within 0.1 eV of the edge.", "Values are capped at 50 mₑ. A heavier mass is only rough, and the interpolation's noise can make it far too light.", "Coordinates of k are in the reciprocal axes of the conventional cell.", "The remaining notes are on the crystal's structure and ground state.", "In a crystal of molecules, the gap in r²SCAN+rVV10 was typically 35 to 45% narrower than by G₀W₀ in our tests."], "caution": "Some of these results are doubtful; see the notes after them.", "structure": {"cell": {"a": 7.648, "b": 7.768, "c": 11.552, "alpha": 80.84, "beta": 76.67, "gamma": 62.11}, "sites": [["C", "2i", 0.0181, 0.19, 0.1373], ["C", "2i", 0.0513, 0.6909, 0.0613], ["C", "2i", 0.0691, 0.1699, 0.0142], ["C", "2i", 0.0795, 0.9473, 0.324], ["C", "2i", 0.143, 0.9933, 0.6395], ["C", "2i", 0.1555, 0.6487, 0.8154], ["C", "2i", 0.1538, 0.0397, 0.214], ["C", "2i", 0.222, 0.5321, 0.0119], ["C", "2i", 0.2222, 0.7432, 0.3635], ["C", "2i", 0.277, 0.509, 0.8901], ["C", "2i", 0.2495, 0.4689, 0.4906], ["C", "2i", 0.4034, 0.0474, 0.6769], ["H", "2i", 0.0123, 0.703, 0.1566], ["H", "2i", 0.1946, 0.6313, 0.7203], ["H", "2i", 0.1462, 0.4269, 0.5551], ["H", "2i", 0.2046, 0.046, 0.9774], ["H", "2i", 0.3059, 0.9499, 0.1691], ["H", "2i", 0.3551, 0.4822, 0.5333], ["H", "2i", 0.3314, 0.3651, 0.4213], ["H", "2i", 0.4116, 0.3847, 0.8539], ["H", "2i", 0.4125, 0.143, 0.7316], ["H", "2i", 0.4519, 0.08, 0.5834], ["H", "2i", 0.4931, 0.895, 0.7027], ["O", "2i", 0.1242, 0.6573, 0.4387], ["O", "2i", 0.1419, 0.0901, 0.3301], ["O", "2i", 0.193, 0.0907, 0.6997], ["O", "2i", 0.2573, 0.874, 0.5682], ["O", "2i", 0.3008, 0.4098, 0.1984], ["O", "2i", 0.4021, 0.6736, 0.3307], ["O", "2i", 0.4848, 0.2326, 0.0486], ["N", "2i", 0.3444, 0.3816, 0.0918]], "relaxed_in": "r²SCAN+rVV10", "starting_structure": "a measured one from the Crystallography Open Database"}, "values": {"electron_mass_mₑ": 13, "electron_masses_by_direction_mₑ": {"along a": 4.5, "at 3° from the normal to the ac plane": "over 50", "normal to the ab plane": "over 50"}, "electron_density_of_states_mass_mₑ": 12, "effective_density_of_conduction_states_at_300_K_per_cm3": 1e+21, "conduction_bottom_at": "near k = (0, 0.22, −0.11)", "distance_to_the_next_conduction_band_eV": 0.1, "hole_mass_mₑ": 6.7, "hole_masses_by_direction_mₑ": {"at 3° from b": 2.7, "at 14° from the normal to the bc plane": 15, "at 3° from the normal to the ab plane": "over 50"}, "hole_density_of_states_mass_mₑ": 11, "effective_density_of_valence_states_at_300_K_per_cm3": 8.8e+20, "valence_top_at": "near k = (0.17, 0.5, 0.11)", "distance_to_the_next_valence_band_eV": 0.0}, "ground_state": {"method": "r²SCAN+rVV10", "program": "dft", "energy_above_hull_meV_per_atom": 378, "magnetic_order": "none"}, "notes_on_the_results": {"notes": ["Electrons, whose edge lies at a point near k = (0, 0.22, −0.11): 4.50 mₑ along a, 70 at 3° from the normal to the ac plane and 9500 normal to the ab plane, with a harmonic mean of 12.7. Their density-of-states mass, with all bands and valleys, is 11.7 mₑ. At the edge's own wavevector, the next band lies 0.34 eV higher. Among the states within 0.1 eV of the edge, that vertical distance falls to about 0.10 eV.", "Holes, whose edge lies at a point near k = (0.17, 0.5, 0.11): 2.71 mₑ at 3° from b, 15.3 at 14° from the normal to the bc plane and 63 at 3° from the normal to the ab plane, with a harmonic mean of 6.66. Their density-of-states mass, with all bands and valleys, is 10.7 mₑ. At the edge's own wavevector, the next band lies 0.05 eV lower. Among the states within 0.1 eV of the edge, that vertical distance falls to zero.", "HSE06 puts the conduction bottom at zone-boundary point k = (0, 0.5, 0), so the electrons' masses may differ from these.", "HSE06 puts the valence top at zone-boundary point k = (0, 0.5, 0), so the holes' masses may differ from these."], "on_the_method": {"known_error": "We have no test on crystals of molecules or on bands as narrow as its electrons' and holes', whose masses depend strongly on the functional, and whose real carriers often hop as small polarons."}}, "run_times": {"this_property": ["r²SCAN+rVV10 single point with band energies, 6 runs (62 atoms, 18 k-points): from 8 s (bands at 2 k-points) to 57 s (bands at 320 k-points) on 16 vCPUs, summing to 3.5 min.", "BoltzTraP2, band interpolation and Boltzmann transport (62 atoms, 7 bands, 524 irreducible k-points): 5 s on 4 vCPUs (AMD EPYC).", "Together these used 56 vCPU-minutes."]}}